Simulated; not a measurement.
{"material": "amorphous SiO₂/largely crystalline HfO₂ with an oxide layer of Sn", "family": "dipole layers between amorphous silica and largely crystalline hafnia", "design": {"dopant": "Sn", "codopant": null, "share": 50}, "added_cations_1e14_per_cm2": {"Sn": 7.26}, "method": "Learned potentials made this structure. NEP89 quenched the two films, and PET-MAD relaxed them, and then, with every mass set to 25 u, melted the middle of the stack at 5000 K, held it at 3200 K for 4.5 ps, cooled it to 1400 K in 9 ps and then to 100 K, and relaxed it. r²SCAN at 500 eV (PAW, Γ point, dipole correction) then relaxed it for up to 12 steps, towards 0.12 eV/Å. Atoms tagged 0 stayed where the potentials put them, and those tagged 2 moved as one body. The undoped stacks' and crystalline oxides' values were calculated beforehand in the DFT code, with the same PAW files. A threshold shift is the vacuum step of a blank, which is the same stack with a layer of HfO₂, less this stack's.", "check_against_measurements": "This method missed its check: for six elements, differences between mean shifts were 0.32 V off, where 0.25 was allowed and predicting no change gives 0.44. That supports a large change's direction, and not its size. The other quantities are unchecked. No measured shift was compared for Sn.", "limits": "There is no silicon channel, gate metal or fixed charge, and the layer was put at the interface by hand. The potentials have no explicit long-range electrostatics. PET-MAD's energies favour large dipoles more than r²SCAN's do, so it probably exaggerates differences between layers. The slab's free faces can set its gap. The melt's height is fixed by an assumed volume for each oxide, which the added thickness mostly repeats.", "note": "This is one small glass. Its step scatters from glass to glass by 0.6 to 1.2 V, depending on the layer, so only the mean of many is a prediction. A state's shares are as the DFT code divides it among the atoms, and another division would give other shares.", "zero_of_the_shifts": "The blank only adds HfO₂ to HfO₂, which should shift nothing, yet its vacuum step lies 0.26 ± 0.05 V from that of the stack with no layer, for an unknown cause. So the zero of these shifts is unsure by about that much, and those from the blank were mostly more negative than the measured ones. This layer's mean shift is negative from the blank and positive from the stack with no layer, so the calculation doesn't show which way it moves a threshold.", "threshold_shift_of_all_cells_V": {"mean": -0.005, "standard_error": 0.066, "cells": 121, "mean_from_the_stack_with_no_layer": 0.246}, "left_out_of_the_mean_because": "the gap was under 0.2 eV", "r2SCAN": {"vacuum_step_hafnia_less_silica_eV": -0.378, "slab_gap_eV": 0.021, "highest_filled_state_shares": {"O": 0.89, "Si": 0.01, "Hf": 0.03, "Sn": 0.08}, "lowest_empty_state_shares": {"O": 0.59, "Si": 0.03, "Hf": 0.01, "Sn": 0.38}, "threshold_shift_V": -1.444, "largest_force_left_eV_per_angstrom": 0.392, "dopants": {"Sn": {"effective_coordination_number": 4.8, "oxygen_bond_angstrom": 2.036, "share_of_its_oxygens_on_Si": 0.3, "share_of_its_oxygens_on_Hf": 0.67}}, "Si_O_Si_bridges": 43, "oxygens_on_one_Si": 10, "O_O_bonds": 0}, "structure_from_the_learned_potentials": {"cell_angstrom": [10.5, 10.5, 29.0], "elements": "O O Si O O O O O O Si Si Si Si O O Si O Si O O O Si Si O O Si O O Si O O O O Si O Si Si O O Si O O O O O O O O Si O O O Si O O O O Si Si Si Si O Si Si O O O O O Si O O Hf O O Hf O Hf Hf O O O Hf Hf O O Hf O Hf O Hf O O O Hf O Hf O O O O O Hf O O O O O O O O O O O O O O O O Hf O O Hf Hf O O O Hf O O Hf Hf O O O Hf O O Hf Hf O Hf Hf Hf O Sn O O Sn Sn O Sn O O O Sn Sn O O O O Sn O Sn O O O O", "tags": "110010010100100011101110111010101001111001101001011001010110000100111010212121212121211122222212111112212222111211112111111211222211222212212122111111111111111111111111", "positions_angstrom": [[8.84, 3.374, 13.986], [4.486, 8.508, 9.759], [0.344, 5.976, 6.063], [9.718, 9.804, 5.252], [4.126, 2.875, 10.343], [4.152, 6.838, 7.75], [7.251, 0.693, 5.136], [0.003, 4.444, 9.855], [0.529, 8.757, 7.371], [7.83, 7.265, 13.182], [0.458, 9.596, 8.743], [3.5, 6.407, 6.323], [5.53, 5.455, 11.828], [6.832, 5.11, 6.613], [0.654, 3.058, 7.795], [5.507, 4.121, 6.482], [7.05, 10.476, 9.563], [9.671, 8.278, 11.037], [8.092, 5.483, 9.065], [6.113, 8.684, 7.756], [0.831, 2.179, 10.532], [5.441, 3.47, 9.606], [9.196, 5.269, 10.254], [4.323, 5.068, 5.866], [0.426, 8.757, 11.951], [1.809, 9.382, 11.368], [5.083, 4.257, 12.814], [5.189, 3.599, 7.99], [0.137, 2.082, 9.069], [5.562, 2.706, 5.61], [6.672, 6.336, 12.564], [8.28, 10.356, 7.34], [8.036, 0.86, 11.713], [6.818, 10.139, 8.023], [4.544, 0.043, 5.22], [1.188, 1.753, 12.062], [9.451, 1.888, 14.368], [5.897, 10.242, 15.033], [9.655, 9.175, 9.671], [5.759, 1.071, 5.773], [3.595, 9.379, 7.37], [4.374, 6.557, 11.572], [6.696, 2.517, 9.952], [9.48, 6.137, 6.993], [0.018, 1.579, 13.152], [8.721, 3.647, 7.344], [3.735, 7.748, 5.361], [1.708, 9.246, 9.742], [0.486, 8.895, 5.736], [9.066, 1.848, 9.403], [9.819, 6.733, 10.637], [1.92, 6.02, 6.541], [4.563, 8.34, 8.174], [8.547, 4.612, 11.606], [1.916, 9.595, 5.292], [5.808, 4.891, 10.326], [0.292, 7.362, 5.167], [4.484, 8.151, 11.345], [7.748, 1.324, 10.204], [8.717, 0.44, 5.868], [3.476, 9.358, 5.742], [0.119, 4.393, 5.585], [10.071, 3.192, 6.579], [9.287, 4.678, 13.085], [9.642, 1.796, 5.866], [0.574, 0.648, 8.367], [3.069, 8.62, 11.949], [8.88, 6.15, 13.728], [8.344, 0.622, 14.447], [8.234, 5.179, 7.48], [5.72, 8.821, 12.089], [5.866, 0.78, 7.369], [6.587, 5.974, 22.337], [9.735, 8.54, 19.337], [4.838, 7.088, 22.046], [6.543, 7.072, 18.612], [6.586, 4.601, 23.809], [4.747, 4.57, 19.679], [1.34, 3.311, 23.437], [3.166, 5.764, 20.336], [3.089, 4.602, 23.808], [6.632, 0.622, 20.193], [8.338, 8.561, 23.433], [3.067, 1.815, 18.562], [1.341, 9.816, 21.85], [6.75, 8.564, 19.952], [8.509, 4.377, 19.669], [10.325, 3.287, 19.615], [3.087, 5.974, 22.334], [3.087, 9.851, 23.809], [10.088, 0.728, 22.333], [10.088, 4.604, 23.81], [3.088, 2.161, 23.864], [6.588, 7.411, 23.862], [1.14, 9.686, 19.588], [1.339, 4.565, 21.853], [9.683, 7.348, 17.602], [10.159, 5.702, 20.231], [6.273, 2.561, 16.271], [4.565, 3.297, 18.026], [5.388, 0.92, 12.291], [8.336, 4.566, 21.854], [8.338, 3.31, 23.437], [1.153, 8.406, 17.87], [10.088, 2.163, 23.861], [3.087, 7.41, 23.86], [4.838, 1.839, 22.046], [10.088, 7.414, 23.861], [8.463, 2.87, 18.096], [4.182, 1.966, 14.278], [5.125, 8.491, 18.107], [8.336, 9.815, 21.849], [2.353, 7.134, 15.884], [10.014, 0.41, 20.238], [8.363, 8.332, 11.996], [3.023, 0.496, 20.173], [8.337, 7.09, 22.045], [4.835, 6.022, 18.174], [6.477, 5.824, 20.24], [6.546, 2.011, 18.161], [2.023, 5.919, 18.218], [6.583, 3.42, 19.634], [6.795, 10.281, 12.908], [6.588, 0.725, 22.336], [7.766, 8.03, 17.16], [2.987, 3.28, 19.94], [10.087, 9.854, 23.803], [1.339, 8.561, 23.433], [4.838, 9.812, 21.852], [1.339, 1.842, 22.046], [8.276, 9.922, 19.709], [1.428, 4.659, 19.72], [4.839, 4.563, 21.851], [6.589, 2.161, 23.863], [6.588, 9.852, 23.808], [4.838, 8.558, 23.435], [10.34, 5.823, 16.497], [8.338, 1.842, 22.045], [3.088, 0.725, 22.337], [3.282, 7.586, 17.892], [1.338, 7.091, 22.044], [4.871, 9.742, 19.7], [10.087, 5.976, 22.337], [4.839, 3.31, 23.435], [8.297, 5.915, 18.365], [4.274, 2.51, 12.326], [1.171, 0.798, 18.274], [3.019, 8.606, 19.62], [7.831, 9.663, 15.909], [1.41, 8.933, 15.839], [0.378, 4.696, 12.881], [4.439, 3.156, 15.908], [3.272, 4.618, 15.404], [2.192, 10.083, 14.449], [2.018, 0.398, 11.846], [10.347, 2.292, 17.771], [1.629, 4.796, 11.253], [1.485, 3.494, 17.643], [7.815, 0.217, 17.733], [3.244, 1.62, 16.518], [7.474, 8.433, 14.255], [3.932, 0.154, 15.297], [9.88, 8.86, 16.035], [1.688, 5.23, 16.364], [4.861, 0.761, 18.398], [10.184, 1.9, 15.815], [2.285, 2.895, 12.456], [3.22, 9.397, 16.757]]}, "structure_after_r2SCAN": {"cell_angstrom": [10.5, 10.5, 29.0], "elements": "O O Si O O O O O O Si Si Si Si O O Si O Si O O O Si Si O O Si O O Si O O O O Si O Si Si O O Si O O O O O O O O Si O O O Si O O O O Si Si Si Si O Si Si O O O O O Si O O Hf O O Hf O Hf Hf O O O Hf Hf O O Hf O Hf O Hf O O O Hf O Hf O O O O O Hf O O O O O O O O O O O O O O O O Hf O O Hf Hf O O O Hf O O Hf Hf O O O Hf O O Hf Hf O Hf Hf Hf O Sn O O Sn Sn O Sn O O O Sn Sn O O O O Sn O Sn O O O O", "tags": "110010010100100011101110111010101001111001101001011001010110000100111010212121212121211122222212111112212222111211112111111211222211222212212122111111111111111111111111", "positions_angstrom": [[8.956, 3.587, 13.843], [4.467, 8.469, 9.769], [0.344, 5.976, 6.063], [9.718, 9.804, 5.252], [4.031, 3.187, 10.28], [4.152, 6.838, 7.75], [7.251, 0.693, 5.136], [0.27, 4.928, 9.682], [0.529, 8.757, 7.371], [7.821, 7.418, 13.129], [0.458, 9.596, 8.743], [3.5, 6.407, 6.323], [5.579, 5.537, 11.776], [6.832, 5.11, 6.613], [0.654, 3.058, 7.795], [5.507, 4.121, 6.482], [7.034, 10.534, 9.552], [9.565, 8.516, 11.038], [8.161, 5.522, 9.049], [6.113, 8.684, 7.756], [0.785, 2.476, 10.498], [5.449, 3.629, 9.572], [9.329, 5.505, 10.17], [4.323, 5.068, 5.866], [0.319, 8.952, 11.974], [1.743, 9.379, 11.32], [5.23, 4.271, 12.705], [5.189, 3.599, 7.99], [0.112, 2.062, 9.023], [5.562, 2.706, 5.61], [6.741, 6.41, 12.469], [8.28, 10.356, 7.34], [7.979, 0.99, 11.689], [6.818, 10.139, 8.023], [4.544, 0.043, 5.22], [1.204, 1.769, 11.993], [9.449, 2.066, 14.257], [5.897, 10.442, 14.822], [9.61, 9.376, 9.662], [5.759, 1.071, 5.773], [3.595, 9.379, 7.37], [4.303, 6.526, 11.605], [6.62, 2.6, 9.976], [9.48, 6.137, 6.993], [0.041, 1.688, 13.056], [8.721, 3.647, 7.344], [3.735, 7.748, 5.361], [1.654, 9.091, 9.713], [0.486, 8.895, 5.736], [9.05, 1.914, 9.394], [9.698, 6.987, 10.629], [1.92, 6.02, 6.541], [4.563, 8.34, 8.174], [8.79, 4.667, 11.448], [1.916, 9.595, 5.292], [5.868, 5.049, 10.242], [0.292, 7.362, 5.167], [4.398, 8.137, 11.361], [7.695, 1.402, 10.183], [8.717, 0.44, 5.868], [3.476, 9.358, 5.742], [0.119, 4.393, 5.585], [10.071, 3.192, 6.579], [9.416, 4.863, 12.954], [9.642, 1.796, 5.866], [0.574, 0.648, 8.367], [2.958, 8.59, 11.931], [8.998, 6.35, 13.513], [8.316, 0.844, 14.224], [8.234, 5.179, 7.48], [5.603, 8.786, 12.157], [5.866, 0.78, 7.369], [6.531, 6.67, 21.841], [9.778, 9.127, 19.138], [4.782, 7.784, 21.55], [6.487, 7.598, 18.229], [6.53, 5.297, 23.313], [4.668, 5.114, 19.204], [1.284, 4.007, 22.941], [3.109, 6.475, 19.794], [3.033, 5.298, 23.312], [6.585, 1.226, 19.688], [8.283, 9.257, 22.937], [2.978, 2.356, 18.113], [1.285, 10.512, 21.354], [6.648, 9.129, 19.589], [8.353, 4.864, 19.24], [10.211, 3.866, 19.366], [3.031, 6.67, 21.838], [3.032, 10.547, 23.313], [10.032, 1.424, 21.837], [10.032, 5.3, 23.314], [3.032, 2.857, 23.368], [6.532, 8.107, 23.366], [1.13, 10.13, 19.223], [1.284, 5.261, 21.357], [9.743, 7.622, 17.59], [10.169, 6.434, 19.468], [6.267, 3.125, 15.876], [4.45, 3.808, 17.558], [5.256, 0.83, 11.903], [8.28, 5.262, 21.358], [8.283, 4.006, 22.94], [1.167, 8.6, 17.689], [10.032, 2.858, 23.365], [3.031, 8.106, 23.363], [4.782, 2.535, 21.55], [10.032, 8.11, 23.365], [8.405, 3.322, 17.79], [4.43, 2.122, 14.053], [5.048, 8.954, 17.721], [8.281, 10.511, 21.353], [2.36, 7.51, 15.53], [9.905, 1.125, 19.639], [8.233, 8.57, 11.955], [3.049, 1.107, 19.727], [8.282, 7.786, 21.549], [4.874, 6.48, 17.691], [6.434, 6.371, 19.803], [6.491, 2.505, 17.763], [2.257, 6.075, 17.68], [6.456, 3.958, 19.201], [6.679, 10.344, 12.806], [6.532, 1.421, 21.84], [7.917, 8.638, 17.17], [2.964, 3.848, 19.551], [10.032, 10.55, 23.306], [1.283, 9.257, 22.937], [4.782, 10.508, 21.356], [1.284, 2.538, 21.55], [8.203, 10.412, 19.243], [1.363, 5.124, 19.234], [4.783, 5.259, 21.355], [6.533, 2.857, 23.366], [6.533, 10.548, 23.312], [4.783, 9.254, 22.939], [10.35, 6.25, 16.249], [8.282, 2.538, 21.549], [3.032, 1.421, 21.841], [3.236, 7.93, 17.698], [1.282, 7.787, 21.548], [4.826, 10.304, 19.25], [10.031, 6.672, 21.841], [4.783, 4.006, 22.939], [8.127, 6.289, 17.88], [4.412, 2.539, 12.156], [1.208, 1.128, 17.857], [3.019, 9.169, 19.329], [7.928, 10.006, 15.708], [1.384, 9.268, 15.565], [0.542, 4.882, 12.767], [4.402, 3.577, 15.484], [3.064, 4.823, 14.792], [2.277, 10.383, 14.163], [1.948, 0.463, 11.489], [10.236, 2.539, 17.694], [1.644, 4.494, 11.124], [1.332, 3.808, 17.367], [7.791, 0.76, 17.337], [3.122, 2.086, 16.083], [7.468, 8.509, 14.258], [3.938, 0.462, 15.181], [9.918, 9.233, 15.852], [1.647, 5.598, 15.888], [4.804, 1.242, 17.837], [10.089, 2.064, 15.718], [2.346, 2.899, 12.35], [3.07, 9.802, 16.581]]}, "run_times": ["melt and quench of 2 cells with the learned potential PET-MAD, 64 runs (168 atoms): 2,210 to 6,397 s each on 4 vCPUs (AMD EPYC, Intel Xeon).", "r²SCAN relaxation, 126 runs (168 atoms): 108 to 1,826 s each on 16 vCPUs (AMD EPYC, Intel Xeon).", "HSE06 single point, 4 runs (168 atoms): 455 to 894 s each on 16 vCPUs (AMD EPYC, Intel Xeon)."]}